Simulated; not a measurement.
{"subject": "Diffusion of one Cu adatom on Cu(100) with Mn in a quarter of its top layer", "series": ["Adatoms on Cu(100) with Mn in a quarter of its top layer, in which the adatom changes", "Cu adatoms on Cu(100), with a solute in a quarter of its top layer, in which the solute changes"], "substrate": "The cell has Cu₇₆Mn₄ and one adatom, in 10.08 × 10.08 Å at 90°, and is 22.6 Å high. It was cut from the fcc crystal (a = 3.564 Å in PBEsol), with close-packed rows along x, and its lowest 32 atoms are held. The added element's arrangement is a chosen model, p(2×2), and wasn't compared with others, such as mixed, clustered or misfitted ones. In PBEsol the slab's moments of over 0.3 μB are of both signs. The clean slab was relaxed in each semilocal method, also from one random shake, which found nothing lower by over 0.02 eV. No other reconstruction was tried, whatever the real face does.", "method": {"PBEsol": "Plane-wave PAW in the DFT code, with a cutoff of 420 eV (the middle of a smooth one), 3 × 3 k-points centred on Γ, Gaussian smearing of 0.15 eV extrapolated to zero, and a dipole correction. Spin is collinear, with a free moment. Each site and saddle is converged to 0.03 eV/Å on DFT's own forces, and each saddle's DFT curvature along its path is negative or nearly zero, unless a doubt says otherwise. Forces had an SCF tolerance of 1e-6 eV an atom, which is looser than the default. Each energy had the default, and the program's search for lower electronic states. In a magnetic slab that search keeps the order of the slab's moments.", "r²SCAN+rVV10": "Converged in the same way at its own lattice constant (-0.1%), with a cutoff of 510 eV. Its points began at PBEsol's, and it had no search of its own for other sites or paths.", "RPBE": "Converged in the same way at its own lattice constant (+3.1%), with a cutoff of 420 eV. Its points began at PBEsol's, and it had no search of its own for other sites or paths.", "search": "The learned potential PET-OMat-S v1.0.0, corrected to this case's 31 PBEsol points, proposed the structures. From 15 unlike places it found 2 sites and traced 3 paths between sites, and 6 exchanges with one surface atom, of which DFT followed the lowest if it came within about 0.6 eV of the hops. Every energy here is DFT's, but which sites a saddle joins, and the stability of each point in other directions, rest on that corrected potential.", "left_out": "The energies have no zero-point or thermal part, and no spin–orbit coupling. The cell is neutral, and the surface has no defects but those named."}, "known_errors": ["No measurement on a strained, capped, alloyed or partly covered metal was compared. Against 87 measured barriers on flat faces, mostly of metals, r²SCAN+rVV10's median error is 26% (0.08 eV), more often too high than too low, which misses our mark of 20%. Between cases that share an adatom or a substrate and differ by over 0.1 eV, it has the right order in 169 of 186 pairs, with a mean error of 47% of the mean difference. The measurements have errors too, and those of different laboratories sometimes differ severalfold. On the 67 that all three have, the median errors are 25% in r²SCAN+rVV10, 26% in PBEsol and 19% in RPBE.", "Against 26 measured adsorption energies of metal atoms, nearly all on metals, r²SCAN+rVV10's median error is 26% (0.53 eV; always guessing the measured median gives 15%), and it binds too strongly in 21. That misses our mark of 10%.", "A harder search from other starts, begun on another potential, was made for 24 random cases of this sort. It changed none of 31 barriers by over 0.03 eV, and 2 more had a value in only one of the searches. Rearranged structures are only met by chance, and it met one over 0.1 eV below the usual search's lowest in 1 of those cases. In one its lowest site was 1.6 eV (20%) higher.", "In 15 random cases on flat metals, two more layers with a finer k-mesh and more vacuum changed barriers by a mean of 0.01 eV (2% of their mean size) and at most 0.03 eV, and adsorption energies by a mean of 0.04 eV (1% or less of their mean size) and at most 0.14 eV. In 1 case the larger cell gave no barrier. In one more the two cells' lowest sites were unlike structures, 2.8 eV apart.", "In 11 random cases on flat metals, a wider cell changed barriers by a mean of 0.01 eV (3% of their mean size) and at most 0.07 eV, and adsorption energies by a mean of 0.04 eV (1% of their mean size) and at most 0.11 eV. In one more the two cells' lowest sites were unlike structures, 1.1 eV apart."], "meanings": "An adsorption energy is from the clean slab and the free atom, and is negative where the atom binds. A barrier for hopping is the highest saddle on the lowest route that was found from the adatom's lowest site to a copy of it, less that site's energy. A structure counts as rearranged, and not as a site, if an atom of the slab has left its place, or if the adatom lies over 2 Å below where it would touch the slab from above (by covalent radii). In an exchange the adatom takes a surface atom's place, and that atom becomes the adatom. Its barrier also counts from the lowest site.", "energies_eV": {"barrier for hopping, in the easiest direction": {"PBEsol": 0.62, "r²SCAN+rVV10": 0.629, "RPBE": 0.475}, "barrier for exchange with a surface atom": {"PBEsol": 0.941, "r²SCAN+rVV10": 0.955, "RPBE": 0.802}, "adsorption energy": {"PBEsol": -3.415, "r²SCAN+rVV10": -3.4, "RPBE": -2.564}}, "agreement_between_methods": ["The barrier for hopping spans 0.154 eV among these 3 methods, or 27% of their mean size.", "The adsorption energy spans 0.851 eV among these 3 methods, or 27% of their mean size.", "Of the easiest hop and exchange, the easiest hop is lower in PBEsol, r²SCAN+rVV10 and RPBE.", "They agree on the sign of each energy that more than one of them gives."], "rates_per_second": {"about": "At 25, 100, 250 and 400 °C, for crossing one copy of that saddle from the site that its barrier counts from, by transition-state theory with no tunnelling or recrossing. Every method takes PBEsol's prefactors, which treat the adatom alone, on a held slab, as a quantum harmonic oscillator. The prefactors haven't been checked against measurements, and an error of 0.1 eV in a barrier changes a rate 49-fold at 25 °C and 5.6-fold at 400 °C.", "hopping, in the easiest direction": {"prefactor": "3.9e12, 3.9e12, 3.9e12, 3.9e12 (from vibrations of 3.4, 3.8 and 5.1 THz at the site, and 3.0 and 5.6 THz across the saddle)", "PBEsol": "1.3e2, 1.7e4, 4.2e6, 8.9e7", "r²SCAN+rVV10": "9.2e1, 1.3e4, 3.4e6, 7.6e7", "RPBE": "3.7e4, 1.5e6, 1.0e8, 1.1e9", "fastest_over_slowest": "4.0e2, 1.2e2, 30, 14"}, "exchange with a surface atom": {"prefactor": "3.9e12, 3.9e12, 3.9e12, 3.9e12 (assumed to be that for hopping in the easiest direction, so these rates may be tenfold off or more)", "PBEsol": "4.9e-4, 7.6e-1, 3.4e3, 3.5e5", "r²SCAN+rVV10": "2.8e-4, 4.9e-1, 2.5e3, 2.8e5", "RPBE": "1.1e-1, 5.8e1, 7.3e4, 3.9e6", "fastest_over_slowest": "3.9e2, 1.2e2, 30, 14"}}, "routes_in_PBEsol": {"barrier for hopping, in the easiest direction": "Routes of this height span the whole plane. On the corrected potential one of them has 4 moves, of 2.7, 2.7, 2.3 and 2.3 Å, and advances by (5.0, 5.0) Å.", "barrier for exchange with a surface atom": "On the corrected potential the Cu atom that is pushed out ends 3.3 Å from where the adatom was."}, "sites_and_saddles_in_PBEsol": {"lowest site": {"place": "a fourfold hollow", "nearest_neighbours_A": "1 Cu at 2.37, 1 Cu at 2.40, 1 Cu at 2.41, 1 Mn at 2.45", "height_over_the_clean_slab's_outermost_atom_A": 1.47, "most_displaced_atom_of_the_slab": "Cu, by 0.07 Å", "adatom's_Bader_charge_e": -0.12, "adatom's_Hirshfeld_moment_muB_along_the_top_layer's": -0.08, "change_in_the_work_function_eV": -0.08, "atoms_around_the_adatom_A": "Cu 0.00 0.00 0.00; Cu 1.22 1.22 -1.62; Cu -1.34 1.16 -1.62; Cu 1.16 -1.34 -1.62; Mn -1.38 -1.39 -1.47; Cu -0.09 -0.09 -3.40; Cu -0.09 2.43 -3.39; Cu 2.43 -0.09 -3.39; Mn -1.34 3.68 -1.47; Mn 3.68 -1.34 -1.47"}, "saddle of the hop": {"energy_over_the_lowest_site_eV": 0.62, "place": "0.3 Å from a bridge", "nearest_neighbours_A": "1 Cu at 2.27, 1 Mn at 2.39", "height_over_the_clean_slab's_outermost_atom_A": 1.79, "most_displaced_atom_of_the_slab": "Cu, by 0.06 Å", "adatom's_Bader_charge_e": -0.11, "adatom's_Hirshfeld_moment_muB_along_the_top_layer's": -0.09, "change_in_the_work_function_eV": -0.15, "adatom's_rough_share_of_the_motion_along_the_path": 0.94, "atoms_around_the_adatom_A": "Cu 0.00 0.00 0.00; Cu 0.99 0.00 -2.04; Mn -1.56 0.00 -1.81; Cu 0.95 2.49 -1.91; Cu 0.95 -2.49 -1.91; Cu -1.56 -2.51 -1.96; Cu -1.56 2.51 -1.96; Mn 3.47 0.00 -1.78; Cu -0.30 -1.26 -3.73; Cu -0.31 1.26 -3.73"}, "saddle of the exchange": {"energy_over_the_lowest_site_eV": 0.941, "nearest_neighbours_A": "3 Cu at 2.28, 1 Mn at 2.53, 1 Cu at 2.69", "height_over_the_clean_slab's_outermost_atom_A": 0.8, "most_displaced_atom_of_the_slab": "Cu, by 1.50 Å, with its neighbours 3 Cu at 2.28, 1 Mn at 2.53, 1 Cu at 2.69 Å", "adatom's_Bader_charge_e": -0.12, "adatom's_Hirshfeld_moment_muB_along_the_top_layer's": -0.05, "change_in_the_work_function_eV": 0.12, "adatom's_rough_share_of_the_motion_along_the_path": 0.46, "atoms_around_the_adatom_A": "Cu 0.00 0.00 0.00; Cu -1.61 1.61 0.00; Cu 1.86 0.87 -1.00; Cu -0.87 -1.86 -1.01; Mn 1.70 -1.70 -0.79; Cu 0.42 -0.42 -2.62; Cu 0.46 2.07 -2.67; Cu -2.07 -0.46 -2.67; Cu -3.47 0.74 -1.00; Cu -0.74 3.47 -1.01; Mn 1.74 3.36 -0.79; Mn -3.36 -1.75 -0.79; Cu -2.03 2.03 -2.62; Cu 0.46 -2.95 -2.74; Cu 2.95 -0.46 -2.74"}, "other site 1": {"energy_over_the_lowest_site_eV": 0.0, "place": "a fourfold hollow", "nearest_neighbours_A": "1 Cu at 2.37, 1 Cu at 2.40, 1 Cu at 2.41, 1 Mn at 2.45", "height_over_the_clean_slab's_outermost_atom_A": 1.47, "most_displaced_atom_of_the_slab": "Cu, by 0.07 Å", "adatom's_Bader_charge_e": -0.12, "adatom's_Hirshfeld_moment_muB_along_the_top_layer's": -0.08, "change_in_the_work_function_eV": -0.08, "atoms_around_the_adatom_A": "Cu 0.00 0.00 0.00; Cu 1.22 1.22 -1.63; Cu -1.34 1.16 -1.62; Cu 1.16 -1.35 -1.62; Mn -1.38 -1.39 -1.47; Cu -0.09 -0.10 -3.40; Cu -0.09 2.42 -3.39; Cu 2.43 -0.09 -3.39; Mn -1.34 3.67 -1.47; Mn 3.68 -1.35 -1.47"}}, "clean_surface": {"work_function_eV": {"PBEsol": 4.43, "r²SCAN+rVV10": 4.37, "RPBE": 4.09}, "top_layer's_d_band_centre_from_the_Fermi_level_eV": {"PBEsol": {"Cu": -2.59, "Mn": -0.94}}, "largest_Hirshfeld_moment_of_an_atom_muB": {"PBEsol": 4.04, "r²SCAN+rVV10": 4.39, "RPBE": 4.22}}, "free_atom": {"moment_muB": {"PBEsol": 1.0, "r²SCAN+rVV10": 1.0, "RPBE": 1.0}}, "run_times": ["r²SCAN+rVV10 relaxation of a bulk metal in the DFT code (1 atoms): 8 s on 8 vCPUs (AMD EPYC).", "r²SCAN+rVV10 relaxation of a clean slab (80 atoms): 1,376 s on 16 vCPUs (AMD EPYC).", "PBEsol relaxation of a bulk metal in the DFT code (1 atoms): 7 s on 8 vCPUs (AMD EPYC).", "PBEsol relaxation of a clean slab, 2 runs (80 atoms): 37 to 671 s each on 16 vCPUs (AMD EPYC).", "search for sites and paths on the learned potential PET-OMat-S v1.0.0 (81 atoms): 209 s on 8 vCPUs (AMD EPYC).", "PBEsol single points that steer the search in the DFT code, 11 runs (81 atoms): 54 to 181 s each on 16 vCPUs (AMD EPYC).", "search for sites and paths on the learned potential PET-OMat-S v1.0.0, corrected to the DFT points so far, 4 runs (81 atoms): 127 to 705 s each on 8 vCPUs (AMD EPYC, Intel Xeon).", "PBEsol points that settle a minimum, and its search for lower states, in the DFT code, 2 runs (81 atoms): 447 to 466 s each on 16 vCPUs (AMD EPYC).", "PBEsol points that settle a saddle, and its search for lower states, in the DFT code, 3 runs (81 atoms): 372 to 561 s each on 16 vCPUs (AMD EPYC).", "PBEsol single point of a clean slab, with the search for lower states, in the DFT code (80 atoms): 556 s on 16 vCPUs (AMD EPYC).", "PBEsol states of a free atom in the DFT code (1 atoms): 11 s on 8 vCPUs (AMD EPYC).", "PBEsol single points for the adatom's vibrations in the DFT code, 3 runs (81 atoms): 274 to 280 s each on 16 vCPUs (AMD EPYC).", "r²SCAN+rVV10 single point of a clean slab, with the search for lower states, in the DFT code (80 atoms): 1,025 s on 16 vCPUs (AMD EPYC).", "r²SCAN+rVV10 states of a free atom in the DFT code (1 atoms): 30 s on 8 vCPUs (AMD EPYC).", "r²SCAN+rVV10 points that settle a minimum, and its search for lower states, in the DFT code, 2 runs (81 atoms): 784 to 905 s each on 16 vCPUs (AMD EPYC).", "r²SCAN+rVV10 points that settle a saddle, and its search for lower states, in the DFT code, 3 runs (81 atoms): 905 to 1,036 s each on 16 vCPUs (AMD EPYC).", "RPBE relaxation of a bulk metal in the DFT code (1 atoms): 6 s on 8 vCPUs (AMD EPYC).", "RPBE relaxation of a clean slab, 2 runs (80 atoms): 56 to 525 s each on 16 vCPUs (AMD EPYC).", "RPBE single point of a clean slab, with the search for lower states, in the DFT code (80 atoms): 619 s on 16 vCPUs (AMD EPYC).", "RPBE states of a free atom in the DFT code (1 atoms): 11 s on 8 vCPUs (AMD EPYC).", "RPBE points that settle a minimum, and its search for lower states, in the DFT code, 2 runs (81 atoms): 487 to 522 s each on 16 vCPUs (AMD EPYC).", "RPBE points that settle a saddle, and its search for lower states, in the DFT code, 3 runs (81 atoms): 404 to 655 s each on 16 vCPUs (AMD EPYC)."]}